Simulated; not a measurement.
{"formula": "La2Ir3ZnAs4", "space_group": "P-4m2", "property": "Bader charges", "method": {"name": "r²SCAN, with Bader's analysis of the density", "program": "our DFT code", "known_error": "In our tests on over 100 crystals, our DFT code's and VASP's mean charges of an element differed by 0.01 e in the median, and by about 0.3 e at most, in perchlorates, where our DFT code's match a calculation with all the electrons."}, "notes": ["Sites are numbered by element in the order of the structure's list, and are given only where an element's atoms differ by 0.05 e or more.", "A Bader charge is not an oxidation state: in a salt it's usually smaller, and in an alloy it also counts how the atoms share the space.", "Our own script averages the atoms' charges, and gives any maximum of the density on a bond between two like atoms of a non-metal or metalloid to those atoms.", "Electrons between the atoms, as in an electride, count as an atom's unless the density has a maximum there.", "The values leave out spin–orbit coupling."], "values": {"mean_charges_e": {"La": 1.6, "Ir": -0.84, "Zn": 0.42, "As": -0.28}, "charges_of_unlike_sites_e": {"As1": -0.06, "As2": -0.05, "As3": -0.5}, "mean_basin_volumes_Å3": {"La": 20.9, "Ir": 21.3, "Zn": 13.7, "As": 17.8}}, "structure": {"cell": {"a": 4.385, "c": 9.915}, "sites": [["La", "2g", 0, 0.5, 0.2559], ["Ir", "1a", 0, 0, 0], ["Ir", "2g", 0, 0.5, 0.6132], ["Zn", "1b", 0.5, 0.5, 0], ["As", "1c", 0.5, 0.5, 0.5], ["As", "1d", 0, 0, 0.5], ["As", "2g", 0, 0.5, 0.8632]], "relaxed_in": "r²SCAN", "starting_structure": "a calculated one from the Alexandria database"}, "ground_state": {"method": "r²SCAN", "program": "our DFT code", "energy_above_hull_meV_per_atom": 97, "magnetic_order": "none"}, "run_times": {"this_property": ["Our DFT code, r²SCAN single point with Bader charges (10 atoms, 486 k-points): 52 s on 4 vCPUs (AMD EPYC)."]}}